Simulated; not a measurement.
{"material": "amorphous Ba₀.₉La₀.₁O₁.₀₅ on GaN", "family": "amorphous insulators on GaN and silicon carbide", "design": {"channel": "GaN", "host": "Ba", "guest": "La", "share": 0.1, "nitrogen": 0}, "what": "one periodic stack of amorphous Ba₀.₉La₀.₁O₁.₀₅ and GaN(0001), with two interfaces", "formula": "Ba41Ga120La4H18N120O56", "method": "Quenched from the melt with the learned potential PET-MAD, and partly relaxed in r²SCAN with the channel's inner planes held. The barriers use this stack's line-up, HSE06 edges for the channel, and dielectric-dependent PBE0 edges for the vibrating glass. The channel is two mirrored halves, whose backs are capped with hydrogen and face each other across a gap.", "check_against_measurements": {"summary": "Barriers for holes were compared with 18 photoemission values from three groups, mostly of simple oxides on GaN. A change of insulator within one group's values was 0.63 eV off, against 1.03 eV for predicting no change, but among the metal oxides alone it was hardly better than predicting no change. Barriers for electrons failed the same check (1.6 eV off, no better than no change), and oxynitrides, the interface's own dipole and the other properties are unchecked.", "properties": {"barrier for holes": {"bar": "missed, with an error in a change of 0.63 eV, where 0.5 was allowed and predicting no change gives 1.03", "least_change_taken_as_resolved": "0.65 eV"}}, "failed": {"barrier for electrons": "an error in a change of 1.63 eV, against a bar of 0.50 and 1.60 for predicting no change"}}, "known_limit": "Against 12 measured cases on GaN and SiC, ten of this method's conduction edges were within about 0.8 eV, as often high as low. MgO's was about 3 eV too low, and that of an oxide of Al and Ti 1.5 eV too high. So a change in the barrier for electrons between insulators was no better than predicting none.", "caveats": ["By our own rule, a cell is partly crystallised if its cations' strongest Bragg peak is over half a perfect crystal's. Glassy ones have 0.15 to 0.4 of it, and some lie between.", "The hybrid's gaps of these glasses can miss those of real films by about 2 eV either way. Silica's is 9.9 eV against a measured 8.9 (Afanas'ev and Stesmans, 2000), and MgO's barriers on GaN are 2.3 eV for holes and 0.1 for electrons, against a measured 1.2 and 2.8 (Supardan and colleagues, 2019)."], "quench_ps": 13.8, "partly_crystallised": false, "strongest_bragg_peak_of_the_cations": 0.42, "barriers_ev": {"electrons": 0.732, "holes": -0.02}, "r2scan_gap_at_one_k_point_ev": 1.69, "largest_force_left_ev_angstrom": 0.574, "structure_from_learned_potential": {"lattice_angstrom": [[9.567, 5.524, 0.0], [-9.567, 5.524, 0.0], [0.0, 0.0, 54.7]], "sites_fractional": [["Ga", 0.9947, 0.5122, 0.5142], ["Ga", 0.1747, 0.8321, 0.5049], ["Ga", 0.9915, 0.9846, 0.5111], ["Ga", 0.154, 0.3261, 0.5161], ["Ga", 0.3373, 0.6714, 0.5151], ["Ga", 0.3219, 0.1575, 0.5154], ["Ga", 0.501, 0.4992, 0.5167], ["Ga", 0.6709, 0.8516, 0.5114], ["Ga", 0.5188, 0.0012, 0.5104], ["Ga", 0.6665, 0.3354, 0.5161], ["Ga", 0.8389, 0.6867, 0.5121], ["Ga", 0.8179, 0.1544, 0.5105], ["N", 0.1696, 0.6628, 0.5004], ["N", 0.3437, 0.001, 0.5022], ["N", 0.1583, 0.1611, 0.5023], ["N", 0.3285, 0.4959, 0.5044], ["N", 0.4969, 0.828, 0.4992], ["N", 0.4936, 0.3285, 0.5038], ["N", 0.6649, 0.6749, 0.503], ["N", 0.8407, 0.0031, 0.4985], ["N", 0.6662, 0.1767, 0.4993], ["N", 0.8258, 0.5092, 0.5023], ["N", 0.0094, 0.8325, 0.4984], ["N", 0.9889, 0.334, 0.5038], ["Ga", 0.1673, 0.6633, 0.4646], ["Ga", 0.3371, 0.0034, 0.4648], ["Ga", 0.166, 0.167, 0.4661], ["Ga", 0.333, 0.4991, 0.4672], ["Ga", 0.4987, 0.8316, 0.4644], ["Ga", 0.4998, 0.333, 0.4671], ["Ga", 0.665, 0.6667, 0.4661], ["Ga", 0.834, 0.0003, 0.4637], ["Ga", 0.6669, 0.1692, 0.4644], ["Ga", 0.8316, 0.5002, 0.4662], ["Ga", 0.9992, 0.8329, 0.4632], ["Ga", 0.9992, 0.3336, 0.4665], ["N", 0.0, 0.5, 0.4538], ["N", 0.1667, 0.8333, 0.4538], ["N", 0.0, 0.0, 0.4538], ["N", 0.1667, 0.3333, 0.4538], ["N", 0.3333, 0.6667, 0.4538], ["N", 0.3333, 0.1667, 0.4538], ["N", 0.5, 0.5, 0.4538], ["N", 0.6667, 0.8333, 0.4538], ["N", 0.5, 0.0, 0.4538], ["N", 0.6667, 0.3333, 0.4538], ["N", 0.8333, 0.6667, 0.4538], ["N", 0.8333, 0.1667, 0.4538], ["Ga", 0.0, 0.5, 0.418], ["Ga", 0.1667, 0.8333, 0.418], ["Ga", 0.0, 0.0, 0.418], ["Ga", 0.1667, 0.3333, 0.418], ["Ga", 0.3333, 0.6667, 0.418], ["Ga", 0.3333, 0.1667, 0.418], ["Ga", 0.5, 0.5, 0.418], ["Ga", 0.6667, 0.8333, 0.418], ["Ga", 0.5, 0.0, 0.418], ["Ga", 0.6667, 0.3333, 0.418], ["Ga", 0.8333, 0.6667, 0.418], ["Ga", 0.8333, 0.1667, 0.418], ["N", 0.1667, 0.6667, 0.4063], ["N", 0.3333, 1.0, 0.4063], ["N", 0.1667, 0.1667, 0.4063], ["N", 0.3333, 0.5, 0.4063], ["N", 0.5, 0.8333, 0.4063], ["N", 0.5, 0.3333, 0.4063], ["N", 0.6667, 0.6667, 0.4063], ["N", 0.8333, 1.0, 0.4063], ["N", 0.6667, 0.1667, 0.4063], ["N", 0.8333, 0.5, 0.4063], ["N", 0.0, 0.8333, 0.4063], ["N", 1.0, 0.3333, 0.4063], ["Ga", 0.1667, 0.6667, 0.3705], ["Ga", 0.3333, 1.0, 0.3705], ["Ga", 0.1667, 0.1667, 0.3705], ["Ga", 0.3333, 0.5, 0.3705], ["Ga", 0.5, 0.8333, 0.3705], ["Ga", 0.5, 0.3333, 0.3705], ["Ga", 0.6667, 0.6667, 0.3705], ["Ga", 0.8333, 1.0, 0.3705], ["Ga", 0.6667, 0.1667, 0.3705], ["Ga", 0.8333, 0.5, 0.3705], ["Ga", 0.0, 0.8333, 0.3705], ["Ga", 1.0, 0.3333, 0.3705], ["N", 0.0, 0.5, 0.3588], ["N", 0.1667, 0.8333, 0.3588], ["N", 0.0, 0.0, 0.3588], ["N", 0.1667, 0.3333, 0.3588], ["N", 0.3333, 0.6667, 0.3588], ["N", 0.3333, 0.1667, 0.3588], ["N", 0.5, 0.5, 0.3588], ["N", 0.6667, 0.8333, 0.3588], ["N", 0.5, 0.0, 0.3588], ["N", 0.6667, 0.3333, 0.3588], ["N", 0.8333, 0.6667, 0.3588], ["N", 0.8333, 0.1667, 0.3588], ["Ga", 0.0, 0.5, 0.323], ["Ga", 0.1667, 0.8333, 0.323], ["Ga", 0.0, 0.0, 0.323], ["Ga", 0.1667, 0.3333, 0.323], ["Ga", 0.3333, 0.6667, 0.323], ["Ga", 0.3333, 0.1667, 0.323], ["Ga", 0.5, 0.5, 0.323], ["Ga", 0.6667, 0.8333, 0.323], ["Ga", 0.5, 0.0, 0.323], ["Ga", 0.6667, 0.3333, 0.323], ["Ga", 0.8333, 0.6667, 0.323], ["Ga", 0.8333, 0.1667, 0.323], ["N", 0.1667, 0.6667, 0.3113], ["N", 0.3333, 1.0, 0.3113], ["N", 0.1667, 0.1667, 0.3113], ["N", 0.3333, 0.5, 0.3113], ["N", 0.5, 0.8333, 0.3113], ["N", 0.5, 0.3333, 0.3113], ["N", 0.6667, 0.6667, 0.3113], ["N", 0.8333, 1.0, 0.3113], ["N", 0.6667, 0.1667, 0.3113], ["N", 0.8333, 0.5, 0.3113], ["N", 0.0, 0.8333, 0.3113], ["N", 1.0, 0.3333, 0.3113], ["H", 0.3333, 1.0, 0.2927], ["H", 0.1667, 0.1667, 0.2927], ["H", 0.3333, 0.5, 0.2927], ["H", 0.5, 0.8333, 0.2927], ["H", 0.6667, 0.6667, 0.2927], ["H", 0.6667, 0.1667, 0.2927], ["H", 0.8333, 0.5, 0.2927], ["H", 0.0, 0.8333, 0.2927], ["H", 1.0, 0.3333, 0.2927], ["Ga", 0.001, 0.5009, 0.9976], ["Ga", 0.1745, 0.8358, 0.0001], ["Ga", 0.0014, 0.9923, 0.9959], ["Ga", 0.166, 0.3301, 0.9969], ["Ga", 0.3429, 0.6747, 0.9991], ["Ga", 0.3487, 0.1651, 0.0018], ["Ga", 0.4935, 0.4957, 0.9983], ["Ga", 0.6701, 0.8411, 0.0082], ["Ga", 0.502, 0.0215, 0.0032], ["Ga", 0.6503, 0.3186, 0.0036], ["Ga", 0.8288, 0.6589, 0.9968], ["Ga", 0.8304, 0.1698, 0.9995], ["N", 0.17, 0.6658, 0.0109], ["N", 0.3297, 0.9968, 0.015], ["N", 0.1714, 0.1624, 0.0086], ["N", 0.3311, 0.5006, 0.0106], ["N", 0.5038, 0.8472, 0.0118], ["N", 0.4981, 0.3407, 0.0138], ["N", 0.6636, 0.6676, 0.0103], ["N", 0.8418, 0.0057, 0.0112], ["N", 0.673, 0.1689, 0.0151], ["N", 0.8265, 0.492, 0.01], ["N", 0.9975, 0.8256, 0.01], ["N", 0.0017, 0.3336, 0.0103], ["Ga", 0.1667, 0.6662, 0.0468], ["Ga", 0.3319, 0.9992, 0.0494], ["Ga", 0.1671, 0.1663, 0.046], ["Ga", 0.3323, 0.4992, 0.0465], ["Ga", 0.4975, 0.8343, 0.0485], ["Ga", 0.4993, 0.3344, 0.0488], ["Ga", 0.6665, 0.6634, 0.0475], ["Ga", 0.8382, 0.0043, 0.0478], ["Ga", 0.6682, 0.1669, 0.0495], ["Ga", 0.8338, 0.4996, 0.0467], ["Ga", 0.9997, 0.8326, 0.0462], ["Ga", 0.0012, 0.3345, 0.0464], ["N", 0.0, 0.5, 0.0592], ["N", 0.1667, 0.8333, 0.0592], ["N", 0.0, 0.0, 0.0592], ["N", 0.1667, 0.3333, 0.0592], ["N", 0.3333, 0.6667, 0.0592], ["N", 0.3333, 0.1667, 0.0592], ["N", 0.5, 0.5, 0.0592], ["N", 0.6667, 0.8333, 0.0592], ["N", 0.5, 0.0, 0.0592], ["N", 0.6667, 0.3333, 0.0592], ["N", 0.8333, 0.6667, 0.0592], ["N", 0.8333, 0.1667, 0.0592], ["Ga", 0.0, 0.5, 0.095], ["Ga", 0.1667, 0.8333, 0.095], ["Ga", 0.0, 0.0, 0.095], ["Ga", 0.1667, 0.3333, 0.095], ["Ga", 0.3333, 0.6667, 0.095], ["Ga", 0.3333, 0.1667, 0.095], ["Ga", 0.5, 0.5, 0.095], ["Ga", 0.6667, 0.8333, 0.095], ["Ga", 0.5, 0.0, 0.095], ["Ga", 0.6667, 0.3333, 0.095], ["Ga", 0.8333, 0.6667, 0.095], ["Ga", 0.8333, 0.1667, 0.095], ["N", 0.1667, 0.6667, 0.1067], ["N", 0.3333, 1.0, 0.1067], ["N", 0.1667, 0.1667, 0.1067], ["N", 0.3333, 0.5, 0.1067], ["N", 0.5, 0.8333, 0.1067], ["N", 0.5, 0.3333, 0.1067], ["N", 0.6667, 0.6667, 0.1067], ["N", 0.8333, 1.0, 0.1067], ["N", 0.6667, 0.1667, 0.1067], ["N", 0.8333, 0.5, 0.1067], ["N", 0.0, 0.8333, 0.1067], ["N", 1.0, 0.3333, 0.1067], ["Ga", 0.1667, 0.6667, 0.1424], ["Ga", 0.3333, 1.0, 0.1424], ["Ga", 0.1667, 0.1667, 0.1424], ["Ga", 0.3333, 0.5, 0.1424], ["Ga", 0.5, 0.8333, 0.1424], ["Ga", 0.5, 0.3333, 0.1424], ["Ga", 0.6667, 0.6667, 0.1424], ["Ga", 0.8333, 1.0, 0.1424], ["Ga", 0.6667, 0.1667, 0.1424], ["Ga", 0.8333, 0.5, 0.1424], ["Ga", 0.0, 0.8333, 0.1424], ["Ga", 1.0, 0.3333, 0.1424], ["N", 0.0, 0.5, 0.1541], ["N", 0.1667, 0.8333, 0.1541], ["N", 0.0, 0.0, 0.1541], ["N", 0.1667, 0.3333, 0.1541], ["N", 0.3333, 0.6667, 0.1541], ["N", 0.3333, 0.1667, 0.1541], ["N", 0.5, 0.5, 0.1541], ["N", 0.6667, 0.8333, 0.1541], ["N", 0.5, 0.0, 0.1541], ["N", 0.6667, 0.3333, 0.1541], ["N", 0.8333, 0.6667, 0.1541], ["N", 0.8333, 0.1667, 0.1541], ["Ga", 0.0, 0.5, 0.1899], ["Ga", 0.1667, 0.8333, 0.1899], ["Ga", 0.0, 0.0, 0.1899], ["Ga", 0.1667, 0.3333, 0.1899], ["Ga", 0.3333, 0.6667, 0.1899], ["Ga", 0.3333, 0.1667, 0.1899], ["Ga", 0.5, 0.5, 0.1899], ["Ga", 0.6667, 0.8333, 0.1899], ["Ga", 0.5, 0.0, 0.1899], ["Ga", 0.6667, 0.3333, 0.1899], ["Ga", 0.8333, 0.6667, 0.1899], ["Ga", 0.8333, 0.1667, 0.1899], ["N", 0.1667, 0.6667, 0.2016], ["N", 0.3333, 1.0, 0.2016], ["N", 0.1667, 0.1667, 0.2016], ["N", 0.3333, 0.5, 0.2016], ["N", 0.5, 0.8333, 0.2016], ["N", 0.5, 0.3333, 0.2016], ["N", 0.6667, 0.6667, 0.2016], ["N", 0.8333, 1.0, 0.2016], ["N", 0.6667, 0.1667, 0.2016], ["N", 0.8333, 0.5, 0.2016], ["N", 0.0, 0.8333, 0.2016], ["N", 1.0, 0.3333, 0.2016], ["H", 0.3333, 1.0, 0.2203], ["H", 0.1667, 0.1667, 0.2203], ["H", 0.3333, 0.5, 0.2203], ["H", 0.5, 0.8333, 0.2203], ["H", 0.6667, 0.6667, 0.2203], ["H", 0.6667, 0.1667, 0.2203], ["H", 0.8333, 0.5, 0.2203], ["H", 0.0, 0.8333, 0.2203], ["H", 1.0, 0.3333, 0.2203], ["Ba", 0.8225, 0.8943, 0.6286], ["O", 0.0372, 0.8984, 0.5959], ["Ba", 0.4933, 0.4686, 0.7754], ["O", 0.5327, 0.9022, 0.7271], ["O", 0.3909, 0.4257, 0.8237], ["O", 0.4986, 0.7309, 0.7928], ["Ba", 0.1714, 0.2212, 0.6876], ["O", 0.8048, 0.6382, 0.9637], ["O", 0.8957, 0.8595, 0.539], ["O", 0.5279, 0.4557, 0.6762], ["Ba", 0.0154, 0.6365, 0.6298], ["Ba", 0.6845, 0.8396, 0.7582], ["O", 0.5276, 0.1536, 0.812], ["O", 0.0073, 0.5219, 0.9641], ["Ba", 0.7487, 0.3537, 0.9448], ["Ba", 0.5976, 0.9356, 0.5765], ["O", 0.5786, 0.7229, 0.5981], ["La", 0.9869, 0.7861, 0.7988], ["O", 0.4242, 0.9936, 0.5984], ["Ba", 0.9236, 0.1348, 0.9386], ["O", 0.2382, 0.4588, 0.6649], ["Ba", 0.845, 0.0663, 0.8232], ["O", 0.1576, 0.3236, 0.9631], ["Ba", 0.4456, 0.8755, 0.6381], ["O", 0.7907, 0.4639, 0.6988], ["O", 0.6753, 0.0053, 0.5326], ["Ba", 0.4332, 0.8864, 0.8225], ["O", 0.5533, 0.5854, 0.7329], ["Ba", 0.0259, 0.4619, 0.6908], ["O", 0.7838, 0.1044, 0.7788], ["Ba", 0.7186, 0.037, 0.6941], ["O", 0.0219, 0.9799, 0.8159], ["O", 0.774, 0.6298, 0.6343], ["La", 0.4432, 0.9473, 0.9422], ["O", 0.2953, 0.1134, 0.714], ["O", 0.549, 0.0721, 0.669], ["O", 0.9611, 0.3128, 0.8399], ["Ba", 0.0675, 0.3149, 0.6289], ["Ba", 0.6319, 0.72, 0.9493], ["O", 0.235, 0.2736, 0.7734], ["Ba", 0.3279, 0.5102, 0.5742], ["O", 0.2715, 0.6555, 0.8493], ["O", 0.5296, 0.5062, 0.5497], ["O", 0.8834, 0.3071, 0.9102], ["O", 0.6154, 0.9176, 0.8532], ["O", 0.9124, 0.808, 0.7607], ["Ba", 0.6665, 0.1158, 0.8875], ["O", 0.267, 0.7518, 0.9198], ["O", 0.6278, 0.8047, 0.6687], ["O", 0.0329, 0.5243, 0.7787], ["O", 0.1154, 0.2944, 0.5492], ["Ba", 0.4649, 0.5226, 0.6367], ["Ba", 0.5369, 0.3483, 0.7166], ["Ba", 0.3154, 0.9149, 0.6972], ["Ba", 0.2229, 0.0459, 0.6289], ["O", 0.2166, 0.8338, 0.653], ["O", 0.2628, 0.0954, 0.5469], ["O", 0.2384, 0.9101, 0.7802], ["Ba", 0.4341, 0.6398, 0.6997], ["Ba", 0.9226, 0.3505, 0.5692], ["Ba", 0.1932, 0.4781, 0.8156], ["Ba", 0.7376, 0.6589, 0.577], ["Ba", 0.0352, 0.7758, 0.9426], ["Ba", 0.3414, 0.2918, 0.9367], ["Ba", 0.4261, 0.7248, 0.8868], ["Ba", 0.1512, 0.0397, 0.7517], ["La", 0.0427, 0.0596, 0.5687], ["O", 0.0068, 0.5735, 0.5454], ["O", 0.9741, 0.9653, 0.9628], ["O", 0.6119, 0.915, 0.9206], ["Ba", 0.5897, 0.6544, 0.831], ["O", 0.7668, 0.6086, 0.8104], ["O", 0.6578, 0.3606, 0.7616], ["O", 0.9086, 0.3902, 0.6471], ["O", 0.1206, 0.5425, 0.5967], ["O", 0.2359, 0.8818, 0.9685], ["O", 0.3641, 0.7274, 0.5472], ["Ba", 0.5591, 0.1034, 0.7666], ["O", 0.5149, 0.148, 0.9205], ["O", 0.3278, 0.3046, 0.6067], ["O", 0.4896, 0.4722, 0.9651], ["Ba", 0.2959, 0.1721, 0.8146], ["O", 0.2931, 0.4683, 0.912], ["Ba", 0.0083, 0.2869, 0.7585], ["Ba", 0.7672, 0.6671, 0.6799], ["Ba", 0.7701, 0.3772, 0.8073], ["La", 0.2078, 0.5465, 0.9432], ["O", 0.4, 0.7075, 0.9667], ["Ba", 0.6669, 0.3249, 0.6556], ["Ba", 0.2729, 0.7213, 0.76], ["O", 0.0364, 0.08, 0.6512], ["O", 0.685, 0.3057, 0.5484], ["O", 0.7755, 0.1602, 0.9678], ["O", 0.9857, 0.2336, 0.7134], ["O", 0.881, 0.084, 0.5904], ["Ba", 0.0724, 0.4378, 0.8781], ["Ba", 0.1882, 0.7751, 0.5711], ["O", 0.502, 0.1676, 0.9798], ["Ba", 0.4632, 0.227, 0.5751], ["Ba", 0.8867, 0.5739, 0.7435], ["O", 0.158, 0.6703, 0.7201]]}, "structure_after_r2scan": {"lattice_angstrom": [[9.567, 5.524, 0.0], [-9.567, 5.524, 0.0], [0.0, 0.0, 54.7]], "sites_fractional": [["Ga", 0.9951, 0.5132, 0.5125], ["Ga", 0.1654, 0.8213, 0.5089], ["Ga", 0.9938, 0.9921, 0.5138], ["Ga", 0.1613, 0.3316, 0.5161], ["Ga", 0.3368, 0.67, 0.5142], ["Ga", 0.3247, 0.1565, 0.5159], ["Ga", 0.5056, 0.4998, 0.5172], ["Ga", 0.6737, 0.8503, 0.5118], ["Ga", 0.5146, 0.9922, 0.5116], ["Ga", 0.6657, 0.3268, 0.5153], ["Ga", 0.8468, 0.6642, 0.5114], ["Ga", 0.8158, 0.1522, 0.5112], ["N", 0.1695, 0.66, 0.4994], ["N", 0.3378, 0.9925, 0.5033], ["N", 0.162, 0.1634, 0.5027], ["N", 0.3348, 0.4981, 0.5038], ["N", 0.4996, 0.824, 0.4989], ["N", 0.4958, 0.3275, 0.5038], ["N", 0.6769, 0.6743, 0.5044], ["N", 0.8411, 0.0037, 0.4988], ["N", 0.6614, 0.1671, 0.4992], ["N", 0.8226, 0.4926, 0.4997], ["N", 0.0058, 0.8331, 0.5003], ["N", 0.99, 0.3336, 0.5042], ["Ga", 0.1678, 0.6651, 0.4644], ["Ga", 0.3355, 0.001, 0.466], ["Ga", 0.166, 0.1667, 0.4668], ["Ga", 0.3337, 0.4995, 0.4673], ["Ga", 0.4992, 0.8318, 0.4645], ["Ga", 0.4997, 0.3326, 0.4674], ["Ga", 0.6667, 0.6672, 0.4667], ["Ga", 0.8345, 0.0005, 0.4643], ["Ga", 0.6662, 0.1678, 0.4646], ["Ga", 0.831, 0.4978, 0.4648], ["Ga", 0.0, 0.8341, 0.4646], ["Ga", 0.999, 0.3333, 0.4668], ["N", 0.0, 0.5, 0.4538], ["N", 0.1667, 0.8333, 0.4538], ["N", 0.0, 0.0, 0.4538], ["N", 0.1667, 0.3333, 0.4538], ["N", 0.3333, 0.6667, 0.4538], ["N", 0.3333, 0.1667, 0.4538], ["N", 0.5, 0.5, 0.4538], ["N", 0.6667, 0.8333, 0.4538], ["N", 0.5, 0.0, 0.4538], ["N", 0.6667, 0.3333, 0.4538], ["N", 0.8333, 0.6667, 0.4538], ["N", 0.8333, 0.1667, 0.4538], ["Ga", 0.0, 0.5, 0.418], ["Ga", 0.1667, 0.8333, 0.418], ["Ga", 0.0, 0.0, 0.418], ["Ga", 0.1667, 0.3333, 0.418], ["Ga", 0.3333, 0.6667, 0.418], ["Ga", 0.3333, 0.1667, 0.418], ["Ga", 0.5, 0.5, 0.418], ["Ga", 0.6667, 0.8333, 0.418], ["Ga", 0.5, 0.0, 0.418], ["Ga", 0.6667, 0.3333, 0.418], ["Ga", 0.8333, 0.6667, 0.418], ["Ga", 0.8333, 0.1667, 0.418], ["N", 0.1667, 0.6667, 0.4063], ["N", 0.3333, 1.0, 0.4063], ["N", 0.1667, 0.1667, 0.4063], ["N", 0.3333, 0.5, 0.4063], ["N", 0.5, 0.8333, 0.4063], ["N", 0.5, 0.3333, 0.4063], ["N", 0.6667, 0.6667, 0.4063], ["N", 0.8333, 1.0, 0.4063], ["N", 0.6667, 0.1667, 0.4063], ["N", 0.8333, 0.5, 0.4063], ["N", 0.0, 0.8333, 0.4063], ["N", 1.0, 0.3333, 0.4063], ["Ga", 0.1667, 0.6667, 0.3705], ["Ga", 0.3333, 1.0, 0.3705], ["Ga", 0.1667, 0.1667, 0.3705], ["Ga", 0.3333, 0.5, 0.3705], ["Ga", 0.5, 0.8333, 0.3705], ["Ga", 0.5, 0.3333, 0.3705], ["Ga", 0.6667, 0.6667, 0.3705], ["Ga", 0.8333, 1.0, 0.3705], ["Ga", 0.6667, 0.1667, 0.3705], ["Ga", 0.8333, 0.5, 0.3705], ["Ga", 0.0, 0.8333, 0.3705], ["Ga", 1.0, 0.3333, 0.3705], ["N", 0.0, 0.5, 0.3588], ["N", 0.1667, 0.8333, 0.3588], ["N", 0.0, 0.0, 0.3588], ["N", 0.1667, 0.3333, 0.3588], ["N", 0.3333, 0.6667, 0.3588], ["N", 0.3333, 0.1667, 0.3588], ["N", 0.5, 0.5, 0.3588], ["N", 0.6667, 0.8333, 0.3588], ["N", 0.5, 0.0, 0.3588], ["N", 0.6667, 0.3333, 0.3588], ["N", 0.8333, 0.6667, 0.3588], ["N", 0.8333, 0.1667, 0.3588], ["Ga", 0.0, 0.5, 0.323], ["Ga", 0.1667, 0.8333, 0.323], ["Ga", 0.0, 0.0, 0.323], ["Ga", 0.1667, 0.3333, 0.323], ["Ga", 0.3333, 0.6667, 0.323], ["Ga", 0.3333, 0.1667, 0.323], ["Ga", 0.5, 0.5, 0.323], ["Ga", 0.6667, 0.8333, 0.323], ["Ga", 0.5, 0.0, 0.323], ["Ga", 0.6667, 0.3333, 0.323], ["Ga", 0.8333, 0.6667, 0.323], ["Ga", 0.8333, 0.1667, 0.323], ["N", 0.1667, 0.6667, 0.3113], ["N", 0.3333, 1.0, 0.3113], ["N", 0.1667, 0.1667, 0.3113], ["N", 0.3333, 0.5, 0.3113], ["N", 0.5, 0.8333, 0.3113], ["N", 0.5, 0.3333, 0.3113], ["N", 0.6667, 0.6667, 0.3113], ["N", 0.8333, 1.0, 0.3113], ["N", 0.6667, 0.1667, 0.3113], ["N", 0.8333, 0.5, 0.3113], ["N", 0.0, 0.8333, 0.3113], ["N", 1.0, 0.3333, 0.3113], ["H", 0.3333, 1.0, 0.2927], ["H", 0.1667, 0.1667, 0.2927], ["H", 0.3333, 0.5, 0.2927], ["H", 0.5, 0.8333, 0.2927], ["H", 0.6667, 0.6667, 0.2927], ["H", 0.6667, 0.1667, 0.2927], ["H", 0.8333, 0.5, 0.2927], ["H", 0.0, 0.8333, 0.2927], ["H", 1.0, 0.3333, 0.2927], ["Ga", 0.9989, 0.5008, 0.9975], ["Ga", 0.1761, 0.8351, 0.9998], ["Ga", 0.0098, 0.9966, 0.9956], ["Ga", 0.1651, 0.3309, 0.9972], ["Ga", 0.3382, 0.6697, 0.9984], ["Ga", 0.3507, 0.1663, 0.0021], ["Ga", 0.493, 0.491, 0.9997], ["Ga", 0.6697, 0.8388, 0.0065], ["Ga", 0.5026, 0.0213, 0.0022], ["Ga", 0.6505, 0.3189, 0.0034], ["Ga", 0.8264, 0.6607, 0.9965], ["Ga", 0.8304, 0.1678, 0.9993], ["N", 0.1688, 0.6642, 0.011], ["N", 0.3309, 0.9966, 0.0148], ["N", 0.1747, 0.1658, 0.0092], ["N", 0.3307, 0.4996, 0.0109], ["N", 0.5026, 0.8447, 0.0107], ["N", 0.4993, 0.3372, 0.015], ["N", 0.6621, 0.6657, 0.0109], ["N", 0.8429, 0.0032, 0.0104], ["N", 0.6731, 0.1683, 0.0148], ["N", 0.8256, 0.4935, 0.0098], ["N", 0.9992, 0.8266, 0.0097], ["N", 0.0, 0.3333, 0.0104], ["Ga", 0.1666, 0.666, 0.0466], ["Ga", 0.332, 0.9992, 0.0491], ["Ga", 0.1677, 0.1669, 0.0461], ["Ga", 0.3321, 0.4992, 0.0466], ["Ga", 0.4977, 0.8344, 0.0477], ["Ga", 0.4996, 0.3338, 0.0493], ["Ga", 0.6663, 0.6639, 0.0474], ["Ga", 0.8379, 0.0034, 0.0473], ["Ga", 0.668, 0.1669, 0.0492], ["Ga", 0.8333, 0.4997, 0.0464], ["Ga", 1.0, 0.8326, 0.0459], ["Ga", 0.0007, 0.3344, 0.0463], ["N", 0.0, 0.5, 0.0592], ["N", 0.1667, 0.8333, 0.0592], ["N", 0.0, 0.0, 0.0592], ["N", 0.1667, 0.3333, 0.0592], ["N", 0.3333, 0.6667, 0.0592], ["N", 0.3333, 0.1667, 0.0592], ["N", 0.5, 0.5, 0.0592], ["N", 0.6667, 0.8333, 0.0592], ["N", 0.5, 0.0, 0.0592], ["N", 0.6667, 0.3333, 0.0592], ["N", 0.8333, 0.6667, 0.0592], ["N", 0.8333, 0.1667, 0.0592], ["Ga", 0.0, 0.5, 0.095], ["Ga", 0.1667, 0.8333, 0.095], ["Ga", 0.0, 0.0, 0.095], ["Ga", 0.1667, 0.3333, 0.095], ["Ga", 0.3333, 0.6667, 0.095], ["Ga", 0.3333, 0.1667, 0.095], ["Ga", 0.5, 0.5, 0.095], ["Ga", 0.6667, 0.8333, 0.095], ["Ga", 0.5, 0.0, 0.095], ["Ga", 0.6667, 0.3333, 0.095], ["Ga", 0.8333, 0.6667, 0.095], ["Ga", 0.8333, 0.1667, 0.095], ["N", 0.1667, 0.6667, 0.1067], ["N", 0.3333, 1.0, 0.1067], ["N", 0.1667, 0.1667, 0.1067], ["N", 0.3333, 0.5, 0.1067], ["N", 0.5, 0.8333, 0.1067], ["N", 0.5, 0.3333, 0.1067], ["N", 0.6667, 0.6667, 0.1067], ["N", 0.8333, 1.0, 0.1067], ["N", 0.6667, 0.1667, 0.1067], ["N", 0.8333, 0.5, 0.1067], ["N", 0.0, 0.8333, 0.1067], ["N", 1.0, 0.3333, 0.1067], ["Ga", 0.1667, 0.6667, 0.1424], ["Ga", 0.3333, 1.0, 0.1424], ["Ga", 0.1667, 0.1667, 0.1424], ["Ga", 0.3333, 0.5, 0.1424], ["Ga", 0.5, 0.8333, 0.1424], ["Ga", 0.5, 0.3333, 0.1424], ["Ga", 0.6667, 0.6667, 0.1424], ["Ga", 0.8333, 1.0, 0.1424], ["Ga", 0.6667, 0.1667, 0.1424], ["Ga", 0.8333, 0.5, 0.1424], ["Ga", 0.0, 0.8333, 0.1424], ["Ga", 1.0, 0.3333, 0.1424], ["N", 0.0, 0.5, 0.1541], ["N", 0.1667, 0.8333, 0.1541], ["N", 0.0, 0.0, 0.1541], ["N", 0.1667, 0.3333, 0.1541], ["N", 0.3333, 0.6667, 0.1541], ["N", 0.3333, 0.1667, 0.1541], ["N", 0.5, 0.5, 0.1541], ["N", 0.6667, 0.8333, 0.1541], ["N", 0.5, 0.0, 0.1541], ["N", 0.6667, 0.3333, 0.1541], ["N", 0.8333, 0.6667, 0.1541], ["N", 0.8333, 0.1667, 0.1541], ["Ga", 0.0, 0.5, 0.1899], ["Ga", 0.1667, 0.8333, 0.1899], ["Ga", 0.0, 0.0, 0.1899], ["Ga", 0.1667, 0.3333, 0.1899], ["Ga", 0.3333, 0.6667, 0.1899], ["Ga", 0.3333, 0.1667, 0.1899], ["Ga", 0.5, 0.5, 0.1899], ["Ga", 0.6667, 0.8333, 0.1899], ["Ga", 0.5, 0.0, 0.1899], ["Ga", 0.6667, 0.3333, 0.1899], ["Ga", 0.8333, 0.6667, 0.1899], ["Ga", 0.8333, 0.1667, 0.1899], ["N", 0.1667, 0.6667, 0.2016], ["N", 0.3333, 1.0, 0.2016], ["N", 0.1667, 0.1667, 0.2016], ["N", 0.3333, 0.5, 0.2016], ["N", 0.5, 0.8333, 0.2016], ["N", 0.5, 0.3333, 0.2016], ["N", 0.6667, 0.6667, 0.2016], ["N", 0.8333, 1.0, 0.2016], ["N", 0.6667, 0.1667, 0.2016], ["N", 0.8333, 0.5, 0.2016], ["N", 0.0, 0.8333, 0.2016], ["N", 1.0, 0.3333, 0.2016], ["H", 0.3333, 1.0, 0.2203], ["H", 0.1667, 0.1667, 0.2203], ["H", 0.3333, 0.5, 0.2203], ["H", 0.5, 0.8333, 0.2203], ["H", 0.6667, 0.6667, 0.2203], ["H", 0.6667, 0.1667, 0.2203], ["H", 0.8333, 0.5, 0.2203], ["H", 0.0, 0.8333, 0.2203], ["H", 1.0, 0.3333, 0.2203], ["Ba", 0.8214, 0.8825, 0.631], ["O", 0.0352, 0.906, 0.5982], ["Ba", 0.4603, 0.4234, 0.7756], ["O", 0.5247, 0.8791, 0.7297], ["O", 0.3812, 0.3856, 0.8256], ["O", 0.4612, 0.673, 0.7942], ["Ba", 0.1613, 0.2067, 0.69], ["O", 0.8009, 0.6532, 0.9636], ["O", 0.9254, 0.9281, 0.5445], ["O", 0.5194, 0.4321, 0.6756], ["Ba", 0.014, 0.6438, 0.6305], ["Ba", 0.6596, 0.8003, 0.7604], ["O", 0.505, 0.1076, 0.8154], ["O", 0.0007, 0.5216, 0.9642], ["Ba", 0.7367, 0.3303, 0.944], ["Ba", 0.6416, 0.9926, 0.5792], ["O", 0.6065, 0.7637, 0.597], ["La", 0.974, 0.7548, 0.8013], ["O", 0.4372, 0.021, 0.5992], ["Ba", 0.8949, 0.0966, 0.9376], ["O", 0.2381, 0.4466, 0.6677], ["Ba", 0.8292, 0.0316, 0.8252], ["O", 0.1494, 0.3232, 0.9637], ["Ba", 0.4529, 0.8872, 0.6387], ["O", 0.7843, 0.4511, 0.7014], ["O", 0.6681, 0.9974, 0.5332], ["Ba", 0.413, 0.8436, 0.823], ["O", 0.5434, 0.5543, 0.7339], ["Ba", 0.0146, 0.4432, 0.6923], ["O", 0.7529, 0.0581, 0.7821], ["Ba", 0.7082, 0.015, 0.6964], ["O", 0.0047, 0.9405, 0.8214], ["O", 0.7675, 0.6275, 0.638], ["La", 0.4339, 0.9246, 0.9406], ["O", 0.2751, 0.0872, 0.7172], ["O", 0.5495, 0.0704, 0.6722], ["O", 0.9257, 0.2868, 0.8403], ["Ba", 0.068, 0.3116, 0.6303], ["Ba", 0.5841, 0.6652, 0.9441], ["O", 0.1981, 0.24, 0.7779], ["Ba", 0.3504, 0.5491, 0.5753], ["O", 0.2463, 0.6128, 0.8504], ["O", 0.5366, 0.5156, 0.5501], ["O", 0.8863, 0.2945, 0.9109], ["O", 0.6013, 0.8759, 0.854], ["O", 0.8941, 0.7787, 0.7642], ["Ba", 0.6629, 0.0896, 0.8863], ["O", 0.2562, 0.7354, 0.9181], ["O", 0.6056, 0.7796, 0.6687], ["O", 0.0068, 0.4812, 0.7783], ["O", 0.1372, 0.3294, 0.5492], ["Ba", 0.4719, 0.536, 0.6408], ["Ba", 0.5215, 0.3172, 0.7161], ["Ba", 0.3102, 0.8997, 0.6983], ["Ba", 0.2265, 0.0519, 0.6305], ["O", 0.2227, 0.8405, 0.653], ["O", 0.2847, 0.1113, 0.5482], ["O", 0.2201, 0.8768, 0.7837], ["Ba", 0.4125, 0.6232, 0.703], ["Ba", 0.9494, 0.3866, 0.5689], ["Ba", 0.185, 0.4318, 0.8152], ["Ba", 0.7748, 0.7138, 0.5727], ["Ba", 0.0317, 0.7748, 0.9431], ["Ba", 0.321, 0.2645, 0.941], ["Ba", 0.4145, 0.6956, 0.886], ["Ba", 0.1314, 0.0113, 0.7549], ["La", 0.0827, 0.1138, 0.5738], ["O", 0.9914, 0.6264, 0.5388], ["O", 0.0172, 0.9911, 0.9623], ["O", 0.6112, 0.8996, 0.9203], ["Ba", 0.5786, 0.6154, 0.8318], ["O", 0.7622, 0.5703, 0.8145], ["O", 0.6243, 0.3174, 0.7625], ["O", 0.9152, 0.4002, 0.6475], ["O", 0.1327, 0.5824, 0.5944], ["O", 0.2385, 0.8751, 0.9682], ["O", 0.3472, 0.7306, 0.5454], ["Ba", 0.5306, 0.0604, 0.768], ["O", 0.5192, 0.1265, 0.9191], ["O", 0.2792, 0.2792, 0.6007], ["O", 0.4841, 0.4408, 0.9679], ["Ba", 0.2807, 0.1282, 0.8184], ["O", 0.3535, 0.4901, 0.9192], ["Ba", 0.9744, 0.2457, 0.7602], ["Ba", 0.7501, 0.649, 0.6841], ["Ba", 0.7482, 0.3324, 0.8088], ["La", 0.1873, 0.5248, 0.9411], ["O", 0.3796, 0.6857, 0.9655], ["Ba", 0.6704, 0.3224, 0.6567], ["Ba", 0.2442, 0.6812, 0.7617], ["O", 0.0351, 0.082, 0.6521], ["O", 0.6986, 0.3072, 0.5474], ["O", 0.7701, 0.1475, 0.9678], ["O", 0.9628, 0.2032, 0.7148], ["O", 0.9088, 0.1464, 0.5913], ["Ba", 0.0191, 0.4508, 0.8729], ["Ba", 0.213, 0.8221, 0.5726], ["O", 0.5026, 0.1681, 0.9793], ["Ba", 0.4825, 0.2615, 0.5755], ["Ba", 0.8496, 0.5339, 0.7471], ["O", 0.1772, 0.6494, 0.719]]}, "definitions": "The barrier for holes is the channel's valence edge less the insulator's, and that for electrons is the insulator's conduction edge less the channel's. By our own rule, the glass's valence edge passes over one filled level for every 20 anions, which in oxides usually puts it 0.2 to 0.7 eV under the highest, and with nitrogen can put it further. Its conduction edge passes over up to as many empty levels that are spread over fewer than ten atoms.", "run_times": ["r²SCAN and HSE06 on the channel's crystal (4 atoms): 11 s on 16 vCPUs (Intel Xeon).", "melt, quench and vibrations of the glass with PET-MAD, 6 runs (88 atoms): 1,085 to 1,331 s each on 4 vCPUs (AMD EPYC).", "r²SCAN relaxation of the glass in the DFT code, 6 runs (88 atoms): 281 to 1,366 s each on 16 vCPUs (AMD EPYC, Intel Xeon).", "levels of the glass in the DFT code, once with HSE06 and twice with dielectric-dependent PBE0, 6 runs (88 atoms): 276 to 841 s each on 16 vCPUs (AMD EPYC, Intel Xeon).", "melt and quench of the insulator on the channel with PET-MAD, 10 runs (269 atoms): 839 to 2,371 s each on 16 vCPUs (AMD EPYC).", "r²SCAN relaxation of the stack in the DFT code, 10 runs (359 atoms): 612 to 1,349 s each on 16 vCPUs (AMD EPYC, Intel Xeon)."]}